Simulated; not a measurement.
{"formula": "Nb2Ir2InBi", "space_group": "I-42d", "property": "elastic stiffness", "method": {"name": "r²SCAN, from the stresses under strains of about 1% with the atoms relaxed, at 0 K", "program": "dft", "known_error": "In our tests of r²SCAN on semiconductors and insulators without moments, the bulk modulus was typically 6% from the measured one (167 crystals), and the shear modulus 4%, mostly too high (57)."}, "notes": ["The constants are the independent ones, in Voigt's notation, with x along a and y in the plane of a and b.", "The first three moduli are a polycrystal's, as Hill's means of Reuss's and Voigt's bounds, and they give the sound speeds and the Debye temperature. The hydrostatic bulk modulus is a single crystal's, in the limit of zero pressure. The minimum conductivity is Cahill's estimate of what vibrations alone would carry in the same solid fully disordered, at high temperature, and isn't the crystal's.", "An elastically stable crystal can still have unstable vibrations.", "The values leave out spin–orbit coupling.", "The remaining notes are on the crystal's structure and ground state.", "In an intermetallic compound, boride, carbide or silicide of a transition metal, the gap in r²SCAN can be too wide as well as too narrow."], "structure": {"cell": {"a": 6.257, "c": 12.548}, "sites": [["Nb", "8c", 0, 0, 0.2448], ["Ir", "8d", 0.2481, 0.25, 0.125], ["In", "4a", 0, 0, 0], ["Bi", "4b", 0, 0, 0.5]], "relaxed_in": "r²SCAN", "starting_structure": "a calculated one from the Open Quantum Materials Database"}, "values": {"bulk_modulus_GPa": 172, "shear_modulus_GPa": 63.9, "young_modulus_GPa": 171, "poisson_ratio": 0.33, "elastically_stable": true, "elastic_constants_GPa": {"C11": 259, "C12": 130, "C13": 129, "C33": 254, "C44": 63.5, "C66": 65.1}, "density_g_per_cm3": 12.1, "hydrostatic_bulk_modulus_GPa": 172, "bulk_modulus_bounds_GPa": [172, 172], "shear_modulus_bounds_GPa": [63.9, 63.9], "universal_anisotropy_index": 0.0, "bulk_over_shear_modulus": 2.69, "young_moduli_along_x_y_z_GPa": [171, 171, 168], "linear_compressibilities_along_x_y_z_per_TPa": [1.91, 1.91, 1.99], "longitudinal_sound_speed_km_per_s": 4.61, "transverse_sound_speed_km_per_s": 2.3, "mean_sound_speed_km_per_s": 2.58, "debye_temperature_K": 281, "minimum_lattice_thermal_conductivity_W_per_m_K": 0.69}, "ground_state": {"method": "r²SCAN", "program": "dft", "energy_above_hull_meV_per_atom": 21, "magnetic_order": "none"}, "run_times": {"this_property": ["r²SCAN relaxation in a fixed cell for the elastic constants, 4 runs (12 atoms, 200 k-points): from 22 s to 36 s (both of those: 4 steps) on 16 vCPUs (AMD EPYC), summing to 2.0 min."]}}